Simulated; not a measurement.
{"formula": "Y3Au3Sb4", "space_group": "I-43d", "property": "point defect", "of": {"defect": "Te on Sb's site"}, "method": {"name": "r²SCAN supercell at one k-point, searched from several starting structures in PBEsol, corrected for its size, and set against HSE06's band edges", "program": "VASP 6.6.1, with our DFT code for the band edges and the permittivity, and pydefect 0.10.1 for the correction"}, "notes": ["Charges from +1 to −1 were calculated, in a supercell of 60 atoms whose images lie 9.9 Å apart. There, at one mean-value k-point, away from Γ, VASP relaxed ten defect structures with PBEsol, and then, with r²SCAN, the best at each charge that the defect held. A relaxation stops, often at its first step in the second functional, once it is predicted to gain under 4 meV more in the first or 8 meV in the second, and that gain is counted. One that runs out of steps may have up to 50 meV left. The size correction (after Kumagai and Oba) uses a static permittivity of 31.", "Only the nearest neighbours are listed, so longer bonds may be left out."], "caution": "Some of these results are doubtful; see the notes after them.", "structure": {"cell": {"a": 9.908}, "sites": [["Y", "12a", 0.375, 0, 0.25], ["Au", "12b", 0.875, 0, 0.25], ["Sb", "16c", 0.0867, 0.0867, 0.0867]], "relaxed_in": "r²SCAN", "starting_structure": "a measured one from the Crystallography Open Database"}, "values": {"host_band_gap_eV": 0.97, "stable_charges": [1, 0], "further_charges_may_be_stable": true, "transition_levels": [{"charges": "+1/0", "above_valence_band_eV": 0.96, "below_conduction_band_eV": 0.01, "kind": "shallow donor"}], "formation_energy_with_fermi_level_at_valence_band_top_eV": {"+1": 0.12, "0": 1.08}, "formation_energy_with_fermi_level_in_mid_gap_eV": 0.6, "growth_for_these_energies": {"favours_the_defect": "most", "chemical_potentials_from_elements_at_0_K_eV": {"Te": -0.85, "Sb": -0.07}, "in_equilibrium_with": ["solid AuSb₂ from the Materials Project", "solid Y₂Te₃ from the Materials Project", "solid Y₃Au₉Sb from OQMD"]}}, "ground_state": {"method": "r²SCAN", "program": "our DFT code", "energy_above_hull_meV_per_atom": 0, "magnetic_order": "none"}, "notes_on_the_results": {"notes": ["Aligned by the mean electrostatic potential, HSE06's valence-band top lies 0.16 eV below r²SCAN's, and its conduction-band bottom 0.02 eV above r²SCAN's, whose gap is 0.79 eV with the supercell's settings. These values leave out spin–orbit coupling, which narrows the ground state's gap by 0.07 eV. Unless it is said below, a deep level stays put while those edges move, so its depth changes by that edge's shift.", "The level (+1/0) is shallow: no deeper state of its electron was found by a search that began in PBEsol, and a hydrogen-like model with a calculated band mass of 0.33 free-electron masses binds it by under 0.01 eV.", "At a charge of +1, it has 3 Au at 2.84 Å and 6 Y at 3.46 to 3.49 Å, where Sb had 3 Au at 2.78 Å and 6 Y at 3.39 to 3.47 Å.", "At a charge of −1 the extra electrons spread widely from each of the search's usual starting structures that settled in PBEsol, whose conduction band lies too low. So four distorted starting structures were relaxed again at a k-point where that band lies 0.22 eV higher. None gave a settled structure with those electrons localised in the gap. A DX centre isn't ruled out.", "The remaining notes are on the crystal's structure and ground state.", "Without spin–orbit coupling, a narrow gap in r²SCAN of a compound of Sb, Te, Hg or Tl can be too wide as well as too narrow."], "on_the_method": {"known_error": "Twenty donors' levels were 0.15 eV from measured ones on average, but the seven deeper than 0.1 eV were 0.4 off and the worst 1.4; formation energies were 0.5 eV off for Schottky and Frenkel pairs, nearly all in halides, and a like calculation of neutral oxygen vacancies was 0.8 eV off."}}, "run_times": {"this_property": ["Our DFT code, r²SCAN single point (20 atoms, 3×3×3 k-mesh): 10 s on 4 vCPUs (AMD EPYC).", "Our DFT code, HSE06 single point with band energies (20 atoms, 32 k-points, bands at 1 k-point): 2.7 min on 16 vCPUs (AMD EPYC).", "Our DFT code, r²SCAN single point with band energies (20 atoms, 32 k-points, bands at 4 k-points): 15 s on 4 vCPUs (AMD EPYC).", "Our DFT code, r²SCAN DFPT Γ-point phonons, permittivity and Born charges with their ground state (20 atoms, 4×4×4 k-mesh, further k-points of its own for the field's response): 4.9 min on 16 vCPUs (AMD EPYC).", "pydefect, finite-size charge corrections, 9 runs: 2 to 3 s each on 4 vCPUs (AMD EPYC), summing to 19 s.", "Its runs, timed or not, include those on the perfect crystal, and any on an element, but not those behind its hull of competing phases."]}}